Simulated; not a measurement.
{"formula": "C12H8Eu2N4O14", "space_group": "C2/c", "property": "band gap", "method": {"name": "HSE06, without phonons or spin–orbit coupling", "program": "dft", "known_error": "We have no test on trivalent europium, whose empty 4f level may set the gap, and in our tests on three chalcogenides of divalent europium, whose gaps start from 4f levels, HSE06 was 1 to 1.5 eV narrower than the measured gap."}, "notes": ["The least direct gap is taken within one spin.", "HSE06 with spin–orbit coupling isn't set up here for magnets.", "Spin–orbit coupling, which is left out, splits a partly filled f shell, and may change this gap markedly.", "Coordinates of k are in the reciprocal axes of the conventional cell.", "The remaining notes are on the crystal's structure and ground state.", "r²SCAN puts Eu's filled 4f levels too high, which narrows the gap of a compound of divalent Eu or closes it, and its volume can be 5% too small. It also binds trivalent Eu too weakly, by about 0.6 eV for each Eu atom beyond its usual error, in our test against measurement.", "r²SCAN+rVV10 can choose the wrong magnetic order, or give one to a crystal that really has none."], "caution": "The crystal's structure or ground state is in some doubt; see the notes after the results.", "values": {"band_gap_eV": 2.61, "gap_type": "indirect, but nearly direct", "valence_top_at": "zone-boundary point k = (1, 0, 0)", "conduction_bottom_at": "zone-boundary point k = (0.5, 0.5, 0)", "least_direct_gap_eV": 2.63, "least_direct_gap_at": "zone-boundary point k = (1, 0, 0)", "band_gap_with_spin_orbit_eV": null}, "structure": {"cell": {"a": 21.088, "b": 6.735, "c": 12.999, "beta": 104.47}, "sites": [["Eu", "8f", 0.1491, 0.0638, 0.1198], ["C", "8f", 0.0037, 0.0675, 0.9536], ["C", "8f", 0.0877, 0.4691, 0.2602], ["C", "8f", 0.1302, 0.3886, 0.4273], ["C", "8f", 0.1372, 0.2336, 0.3608], ["C", "8f", 0.1546, 0.4273, 0.5424], ["C", "8f", 0.171, 0.0409, 0.3815], ["O", "8f", 0.0465, 0.101, 0.6187], ["O", "8f", 0.0604, 0.1327, 0.9599], ["O", "8f", 0.1581, 0.3943, 0.0708], ["O", "8f", 0.1711, 0.2845, 0.6063], ["O", "8f", 0.1751, 0.0554, 0.7993], ["O", "8f", 0.1942, 0.0219, 0.9736], ["O", "8f", 0.2366, 0.3972, 0.8092], ["N", "8f", 0.0985, 0.4653, 0.8607], ["N", "8f", 0.1107, 0.2869, 0.2571], ["H", "8f", 0.0643, 0.4403, 0.6929], ["H", "8f", 0.0849, 0.3305, 0.8859], ["H", "8f", 0.2181, 0.3978, 0.7322], ["H", "8f", 0.2167, 0.2753, 0.8292]], "relaxed_in": "r²SCAN+rVV10", "starting_structure": "a measured one from the Crystallography Open Database"}, "ground_state": {"method": "r²SCAN+rVV10", "program": "dft", "energy_above_hull_meV_per_atom": 109, "band_gap_eV": 0.5, "magnetic_order": "ferromagnetic", "kind_of_order_is_decided_in_this_method": false}, "notes_on_the_results": {"notes": ["Both edges belong to the majority spin.", "The remaining notes are on the crystal's structure and ground state.", "Its Eu has a moment of about 6 μB, which marks it as trivalent, or nearly so. The real trivalent ion has no moment in its ground state, since its orbital moment, which is left out here, cancels its spin. r²SCAN+rVV10 also puts its one empty majority-spin 4f level at or just above the Fermi level, which closes any real gap or makes it far too narrow.", "The magnetic order is undecided, since the lowest states are too close to rank with confidence."]}, "run_times": {"this_property": ["HSE06 single point with band energies (80 atoms, 9 k-points, bands at 5 k-points, spin-polarised): 67 s on 32 vCPUs (AMD EPYC)."]}}